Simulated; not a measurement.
{"formula": "Hf2TiS4", "space_group": "C2/m", "property": "magnetic ground state among collinear orders", "method": {"name": "r²SCAN", "program": "dft", "known_error": "On metals with no moment on V to Ni or in an f shell in our tests, it told rightly whether a magnet has a net moment or is an antiferromagnet in 4 of 7, gave moments to 7 of 18 that have no magnetic order, and made weak magnets' moments several times too large. Its competing phases and elements may have used any of our builds. Put on one zero, their energies agreed within 0.13 meV per atom in nine of ten, but about one magnetic run in fifty ended in another state."}, "notes": ["The moments are spins alone, and a site's is that within a sphere whose radius is about 0.4 of its atom's shortest bond.", "The values with spin–orbit coupling rest on a further run, with no atom moved and the spins started along c. All the others leave it out.", "Without a U, r²SCAN can turn an insulating sulfide or selenide with moments into a metal, as r²SCAN did GaV₄S₈ in our tests, though most such metals had no gap in HSE06 either.", "r²SCAN can give a metal moments that are too large, or that the real one lacks, and can choose the wrong order."], "caution": "Some of these results are doubtful; see the notes after them.", "values": {"magnetic_order": "antiferromagnetic", "kind_of_order_is_decided_in_this_method": true, "net_moment_μB_per_formula_unit": 0.0, "site_moments_μB": {"Ti": [0.97, -0.97]}, "with_spin_orbit": {"sizes_of_spin_moments_μB": {"Ti": 0.99}}, "without_it_on_the_same_k_points": {"sizes_of_spin_moments_μB": {"Ti": 0.99}}, "list_of_orders": [{"order": "the ground state's order (spins opposed in none of the Ti–Ti pairs at 3.49 Å, all at 6.19 Å, half at 7.08 Å and all at 7.11 Å)", "energy_meV_per_magnetic_atom": -2.9}, {"order": "parallel spins", "energy_meV_per_magnetic_atom": 0}, {"order": "spins opposed in all of the Ti–Ti pairs at 3.49 Å, all at 6.19 Å, half at 7.08 Å and none at 7.11 Å", "energy_meV_per_magnetic_atom": 5.9}, {"order": "spins opposed in none of the Ti–Ti pairs at 3.49 Å, none at 6.19 Å, all at 7.08 Å and none at 7.11 Å", "energy_meV_per_magnetic_atom": 7.1}]}, "structure": {"cell": {"a": 13.765, "b": 3.487, "c": 6.192, "beta": 116.9}, "sites": [["Hf", "4i", 0.2561, 0, 0.2439], ["Ti", "2a", 0, 0, 0], ["S", "4i", 0.1195, 0, 0.7947], ["S", "4i", 0.3739, 0, 0.7115]], "relaxed_in": "r²SCAN", "starting_structure": "a calculated one from the Alexandria database"}, "ground_state": {"method": "r²SCAN", "program": "dft", "energy_above_hull_meV_per_atom": 55}, "notes_on_the_results": {"notes": ["By their coarse meshes of k-points, the list's energies can be several meV off.", "Spins are parallel out to 3.49 Å, and opposed in all of the Ti–Ti pairs at 6.19 Å and in none at 6.97 Å.", "This is the lowest state found from ten collinear starts. The list's distances and energies, per Ti, are from rougher runs with fewer k-points, on the structure relaxed from parallel spins. With the two compared states relaxed and with the full k-points, this state lies 7.0 meV per Ti below parallel spins. The list leaves out further states, from +9.8 up."]}}